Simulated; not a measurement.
{"formula": "Tl2MnSiSe4", "space_group": "I-42m", "property": "refractive index and optical absorption", "method": {"name": "r²SCAN+rVV10 by independent particles, moved to HSE06's gap, without excitons, local fields, phonons or spin–orbit coupling", "program": "dft", "known_error": "We have no test on magnets, and in our tests on 54 other crystals with direct gaps over 1.2 eV, it missed the refractive index measured below the gap by 3% on average."}, "notes": ["In a magnet one shift for all transitions is crude, and those within an ion's own shell, which colour many such crystals, are missing. Its magnetic order, with its orbitals, has less symmetry than the given structure, and so adds to any difference between polarisations. Domains, or warmth, would average that part out. If p, d or f levels of Tl form a band edge, spin–orbit coupling mixes them, which can brighten a weak or forbidden transition, though not one that parity forbids, and can shrink the spread between polarisations.", "The onsets share the error of HSE06's gap. In our tests on 44 magnetic insulators of 3d metals, HSE06 missed the measured gap, mostly an edge of absorption, by 0.7 eV on average, and was usually too wide.", "The remaining notes are on the crystal's structure and ground state.", "Without a U, the gap in r²SCAN+rVV10 of a compound with moments on an open d shell can be several times too narrow.", "With spin–orbit coupling a gap in r²SCAN+rVV10 is usually too narrow, so it needn't be nearer the real one than the gap without.", "r²SCAN+rVV10 can choose the wrong magnetic order, or give one to a crystal that really has none."], "caution": "Some of these results are doubtful; see the notes after them.", "values": {"refractive_index_at_long_wavelengths": 2.89, "electronic_permittivity": 8.34, "refractive_index_at_589_nm": 3.27, "birefringence_at_long_wavelengths": 0.15, "birefringence_at_589_nm": 0.02, "abbe_number": null, "onset_of_direct_absorption_at_1_per_μm_eV": 1.61, "onset_above_band_gap_eV": 0.54, "onset_of_direct_absorption_at_10_per_μm_eV": 2.54, "direct_absorption_at_589_nm_per_μm": 4.1, "efficiency_of_an_ideal_solar_cell_0.5_μm_thick_by_direct_absorption_percent": 19.6}, "structure": {"cell": {"a": 8.006, "c": 6.475}, "sites": [["Tl", "4c", 0, 0.5, 0], ["Mn", "2a", 0, 0, 0], ["Si", "2b", 0, 0, 0.5], ["Se", "8i", 0.1595, 0.1595, 0.281]], "relaxed_in": "r²SCAN+rVV10", "starting_structure": "a calculated one, made by putting other elements into a structure from the Materials Project or the Crystallography Open Database and relaxing it with the learned potential PET-OMat"}, "ground_state": {"method": "r²SCAN+rVV10", "program": "dft", "energy_above_hull_meV_per_atom": 0, "magnetic_order": "antiferromagnetic"}, "notes_on_the_results": {"notes": ["Every transition is moved up by 0.22 eV, which makes the least direct gap 1.09 eV, as in HSE06. That is also its band gap, to within 0.02 eV.", "The transition across r²SCAN+rVV10's least direct gap is forbidden or nearly so: its Kane energy 2|p|²/m is under 0.01 eV. The first transition at that point whose mean Kane energy is 1 eV or more lies 1.17 eV higher.", "Direct absorption that is under 1 per μm, but can still matter in a thick piece, begins at the least direct gap of 1.09 eV.", "Some polarisation reaches 1 per μm at 1.56 eV, and at 1.67 eV all of them do, a spread of 0.11 eV. By axis, it is first reached at 1.66 eV across c and 1.59 eV along c.", "Up to 8 eV, the mean ε₂, smoothed by 0.1 eV, has a peak of 11 at 4.9 eV.", "Light of 589 nm lies above the direct gap, so the index there is the real part of a complex one, which we haven't tested and which can change fast with the wavelength. The mean index rises by 0.2433 from 656 to 486 nm, for an Abbe number of 9.3, which doesn't count, since the crystal absorbs at or near those wavelengths.", "Sunlight (AM1.5G) offers 45.0 mA/cm² above the band gap of 1.07 eV, of which a film 500 nm thick on a mirror, with no reflection at its front, absorbs 27.9. With only the radiative loss of a perfect absorber with that gap, a film's efficiency would be 19.6%.", "The order of its spins splits polarisations that the given structure makes alike, so the spread of the onsets is unsure, and the birefringence may owe something to that order.", "Spin–orbit coupling, which is left out, narrows the band gap by an estimated 0.22 eV, and may move the onsets by as much. The absorption at 589 nm could then be much stronger.", "The remaining notes are on the crystal's structure and ground state.", "In its magnetic order, a distortion shifts atoms by up to 0.01 Å, which is averaged out in the structure that is given."]}, "run_times": {"this_property": ["HSE06 single point with band energies (16 atoms, 18 k-points, bands at 5 k-points, spin-polarised): 43 s on 16 vCPUs (AMD EPYC).", "PBEsol+U single point (16 atoms, 9 k-points, spin-polarised): 6 s on 4 vCPUs (AMD EPYC).", "HSE06 single point (16 atoms, 18 k-points, spin-polarised): 40 s on 16 vCPUs (AMD EPYC).", "r²SCAN+rVV10 single point with independent-particle optics (16 atoms, 108 k-points, 194 bands, k·p interpolation between the k-points, spin-polarised): 81 s on 16 vCPUs (AMD EPYC).", "r²SCAN+rVV10 single point with independent-particle optics (16 atoms, 108 k-points, 1 k-point for the optics, 35 empty bands, spin-polarised): 56 s on 16 vCPUs (AMD EPYC).", "Together these used 59 vCPU-minutes."]}}